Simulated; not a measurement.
{"formula": "SrAg2GeO4", "space_group": "I222", "property": "band gap under pressure", "method": {"name": "r²SCAN, from cells of slightly less and more volume with the shape and atoms relaxed, at 0 K", "program": "dft", "known_error": "In our tests of r²SCAN on nine mostly stiff crystals without moments, the gap's dE/d ln V was on average 1.0 eV from the measured one and its dE/dP 7 meV per GPa, though a soft crystal's error per GPa can be many times that."}, "notes": ["The remaining notes are on the crystal's structure and ground state.", "r²SCAN puts Cu's and Ag's filled d levels too high, so such a compound's gap is typically 0.8 to 1.5 eV too narrow, and can close."], "caution": "Some of these results are doubtful; see the notes after them.", "values": {"gap_slope_with_pressure_meV_per_GPa": -15.9, "gap_slope_with_log_volume_eV": 1.35, "least_direct_gap_slope_with_log_volume_eV": 0.94, "hydrostatic_bulk_modulus_GPa": 84.6}, "structure": {"cell": {"a": 5.976, "b": 6.028, "c": 6.516}, "sites": [["Ag", "4i", 0, 0, 0.2768], ["Sr", "2b", 0.5, 0, 0], ["Ge", "2d", 0, 0.5, 0], ["O", "8k", 0.1687, 0.3333, 0.1612]], "relaxed_in": "r²SCAN", "starting_structure": "a calculated one from the Alexandria database"}, "ground_state": {"method": "r²SCAN", "program": "dft", "energy_above_hull_meV_per_atom": 81, "band_gap_eV": 0.15, "magnetic_order": "none"}, "notes_on_the_results": {"notes": ["With 1% less and more volume (steps of 0.01 in ln V), and the shape and atoms relaxed, the pressure changes by +0.87 and −0.83 GPa, which is a bulk modulus of 84.6 GPa. Each 1% of volume changes a by 0.18%, b by 0.40% and c by 0.42%.", "The r²SCAN gap changes by −13 meV when squeezed and by +14 meV when stretched, so dE/d ln V is 1.35 eV and dE/dP is −15.9 meV per GPa.", "The least direct gap changes by −9 meV when squeezed and by +10 meV when stretched, so its dE/d ln V is 0.94 eV and its dE/dP is −11.1 meV per GPa.", "In this method a strain lowers the structure's energy, so it is mechanically unstable, and these results are for it with its symmetry kept.", "A slope of under 1 eV in the volume is within the method's error, so even its sign is unsure."]}, "run_times": {"this_property": ["r²SCAN relaxation in a fixed cell, 6 runs (8 atoms, 7×7×7 k-mesh): from 5 s (2 steps) to 15 s (1 step) on 16 vCPUs, summing to 55 s.", "r²SCAN single point with band energies, 3 runs (8 atoms, 192 k-points, bands at 178 k-points): 26 to 40 s each on 4 vCPUs, summing to 92 s.", "Together these used 21 vCPU-minutes."]}}